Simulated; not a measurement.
{"formula": "La5Au3Al17", "space_group": "I4mm", "property": "optical response and colour of a metal", "method": {"name": "r²SCAN", "program": "dft", "known_error": "In our tests on 21 metals, its reflectance near 633 nm missed the measured one by 4 percentage points in the median, but by 19 to 28 in copper, TiN and AuAl₂, and in an earlier test by 38 in VN."}, "notes": ["The spectrum is that of independent particles, without local fields or spin–orbit coupling. The free electrons' damping isn't calculated, but taken as 0.1 eV. The transitions between bands are smeared by 0.1 eV, and their lifetimes, which would smooth peaks and dips, are left out.", "A reflectance is a flat surface's at normal incidence, and the colour is that of its mirror reflection in daylight. They and ε are means over polarisations. The film is free-standing and has that mean ε, and the sunlight is AM1.5G. The sphere is far smaller than the wavelength, and a value for a range is a mean over photon energy.", "r²SCAN misplaces the f levels of La, so the transitions from or to them are unreliable.", "The lowest plasmon is taken as the first energy at which ε₁ rises through zero with an ε₂ under 2, or under 5 if that zero is sharp. The strongest peak of energy loss can lie far higher. Over 8 eV ε₁ often grazes zero, so the plasmon can be many eV wide, and another zero could have counted. Its energy hasn't been tested against measurement."], "values": {"unscreened_plasma_energy_of_free_electrons_eV": 2.16, "least_unscreened_plasma_energy_over_polarisations_eV": 1.72, "polarisation_of_plasmon_and_onset": "across c", "lowest_plasmon_eV": 13.32, "interband_onset_eV": null, "reflectance_percent": {"450 nm": 59, "550 nm": 58, "633 nm": 60, "650 nm": 60}, "permittivity_at_633_nm": {"ε1": -3.4, "ε2": 26}, "interband_ε2": {"0.5 eV": 88, "0.75 eV": 67, "1 eV": 52, "1.25 eV": 36, "1.5 eV": 28, "2 eV": 25, "3 eV": 17, "5 eV": 7.2}, "plasmonic_quality_−ε1/ε2_at_633_nm": 0.13, "colour_CIELAB": {"L*": 81, "a*": 2, "b*": 0, "C*": 2}, "sunlight_absorbed_by_an_opaque_piece_percent": 37, "daylight_through_a_10_nm_film_percent": 19, "width_of_hyperbolic_range_eV": 0.0, "absorption_of_a_small_sphere_in_water_um2_per_um3": {"400 to 700 nm": 13, "700 to 1350 nm": 4.4}, "mean_interband_ε2_from_800_to_2500_nm": 51}, "structure": {"cell": {"a": 4.389, "c": 54.507}, "sites": [["La", "2a", 0, 0, 0], ["La", "2a", 0, 0, 0.1965], ["La", "2a", 0, 0, 0.3978], ["La", "2a", 0, 0, 0.5984], ["La", "2a", 0, 0, 0.7957], ["Au", "2a", 0, 0, 0.1246], ["Au", "2a", 0, 0, 0.3236], ["Au", "2a", 0, 0, 0.7242], ["Al", "2a", 0, 0, 0.0788], ["Al", "2a", 0, 0, 0.2776], ["Al", "2a", 0, 0, 0.4767], ["Al", "2a", 0, 0, 0.5236], ["Al", "2a", 0, 0, 0.6783], ["Al", "2a", 0, 0, 0.8759], ["Al", "2a", 0, 0, 0.9226], ["Al", "4b", 0, 0.5, 0.0504], ["Al", "4b", 0, 0.5, 0.1489], ["Al", "4b", 0, 0.5, 0.2482], ["Al", "4b", 0, 0.5, 0.3476], ["Al", "4b", 0, 0.5, 0.4496]], "relaxed_in": "r²SCAN", "starting_structure": "a guess, made by putting other elements into another crystal's structure, and relaxing or resizing it with learned potentials"}, "ground_state": {"method": "r²SCAN", "program": "dft", "energy_above_hull_meV_per_atom": 1, "magnetic_order": "none"}, "notes_on_the_results": {"notes": ["The free electrons' plasma energy is 2.16 eV (2.3 across c and 1.7 along c). The plasmon is given for light polarised across c, where the crystal conducts best. With the transitions between bands, the lowest plasmon lies at 13.32 eV, where that polarisation's ε₁ rises through zero and ε₂, with the free electrons' part, is 0.40.", "For light polarised across c, the ε₂ of the transitions between bands is already over 1 at 0.3 eV, the lowest energy that is looked at, so no onset is given. A clear window, in which it stays under 1 just above the plasmon, is looked for only where the plasmon lies under 5 eV.", "At 633 nm, depending on the polarisation, it reflects 62% across c and 57% along c, a contrast of 5 points.", "The absorption of a small sphere of it in water has no strong, clear peak between 0.5 and 5 eV, but rises to 72 μm² per μm³ by 5 eV. The sphere's plasmon needs ε₁ near −3.5 and a small ε₂.", "From 0.3 eV, the lowest energy that is looked at, to 0.87 eV, ε₁ is negative for one polarisation and positive for another. But to count as hyperbolic it has to be larger in size than ε₂ in both, and no such range is 0.05 eV wide. Within that stretch it comes nearest at 0.80 eV, where ε is −5.4 + 67i across c and 5.5 + 65i along c."]}, "run_times": {"this_property": ["r²SCAN single point with independent-particle optics (25 atoms, 121 k-points, 291 bands, k·p interpolation between the k-points): 1.7 min on 16 vCPUs (AMD EPYC)."]}}